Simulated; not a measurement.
{"formula": "YSF", "space_group": "P4/nmm", "property": "vacancy", "of": {"defect": "F vacancy", "charge": 0}, "method": {"name": "r²SCAN supercell, relaxed in a fixed cell", "program": "dft", "known_error": "In 25 pure metals the vacancy's energy was 0.3 eV from the measured one on average and up to 1.1 eV off, and five vacancies other than O's in compounds with a gap were 0.2 to 1.1 eV too low; no alloy or metallic compound was checked, and of magnetic compounds only two oxides, whose O vacancies were 0.3 and 0.9 eV too high."}, "notes": ["It is in a supercell of 60 atoms that repeats every 10.9 Å.", "In the compound the chemical potential of F is at most its element's, and wherever it is lower, the vacancy costs less by as much.", "This functional tends to spread electrons that may really be localised, with a distortion and a deep level, and no starting structure was made to localise a single one.", "Only the neutral defect was calculated, though in a crystal with a gap a charged one may cost less.", "The remaining notes are on the crystal's structure and ground state.", "The gap in r²SCAN is typically 20 to 30% too narrow, by our tests."], "caution": "The crystal's structure or ground state is in some doubt; see the notes after the results.", "values": {"formation_energy_with_its_atom_put_in_its_element_eV": 6.09, "the_same_with_no_atom_moved_eV": 6.6, "element_as": "F₂ molecules", "change_of_net_moment_muB": null}, "structure": {"origin_choice": 2, "cell": {"a": 3.777, "c": 6.822}, "sites": [["Y", "2c", 0.25, 0.25, 0.227], ["S", "2c", 0.25, 0.25, 0.6457], ["F", "2a", 0.75, 0.25, 0]], "relaxed_in": "r²SCAN", "starting_structure": "a calculated one from the Materials Project"}, "ground_state": {"method": "r²SCAN", "program": "dft", "energy_above_hull_meV_per_atom": 0, "magnetic_order": "none"}, "notes_on_the_results": {"notes": ["Relaxing moves the nearest atoms: 4 Y by 0.10 Å outwards; 4 F by 0.03 Å inwards.", "It has no moment in this cell, where both spins share an odd number of electrons equally, though a lone vacancy would have at least one unpaired. A state with 0.8 μB lies 0.12 eV lower in this cell. It was set aside, since it lies higher once each has its estimated correction for band filling. That estimate is rough for such a vacancy, so its moment is unsure. The crystal's gap in r²SCAN is 1.77 eV, and the vacancy leaves 1.0 electrons in the conduction band or near it. Electrons or holes crowd the band of so small a cell, and an estimate of that, 0.27 eV, has been taken off the energy. Even so, the vacancy's energy can lie 0.5 eV from a lone one's.", "A learned potential (PET-OMat) gave DFT its first guess, and found no other low minimum by pushing the atoms around this vacancy.", "The remaining notes are on the crystal's structure and ground state.", "Only estimates put some other structures of this formula higher, so one may still be lower. They rest partly on a stored DFT result in the DFT code's r²SCAN, and partly on a structure that a learned potential relaxed, and DFT didn't."]}, "run_times": {"this_property": ["The learned potential PET-OMat, relaxations of a supercell with a vacancy (59 atoms, 1 defect position): 30 s on 16 vCPUs (AMD EPYC).", "r²SCAN relaxation in a fixed cell, 3 runs (2×2×2 k-mesh): from 9 s (60 atoms, 4 steps) to 30 s (59 atoms, 5 steps) on 16 vCPUs, summing to 59 s.", "r²SCAN single point, 3 runs (59 atoms): from 10 s to 52 s (both of those: 2×2×2 k-mesh, spin-polarised) on 16 vCPUs, summing to 78 s.", "r²SCAN single point, 3 runs: from 4 s (6 atoms, 80 k-points) to 22 s (59 atoms, 2×2×2 k-mesh) on 4 vCPUs (Intel Xeon), summing to 34 s.", "Together these used 47 vCPU-minutes.", "Its runs, timed or not, include those on the perfect crystal, but not any shared ones behind its element's energy."]}}